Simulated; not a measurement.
{"formula": "TiRhPtCu", "space_group": "Pmmm", "property": "optical response and colour of a metal", "method": {"name": "r²SCAN", "program": "dft", "known_error": "In our tests on 21 metals, its reflectance near 633 nm missed the measured one by 4 percentage points in the median, but by 19 to 28 in copper, TiN and AuAl₂, and in an earlier test by 38 in VN."}, "notes": ["The spectrum is that of independent particles, without local fields or spin–orbit coupling. The free electrons' damping isn't calculated, but taken as 0.1 eV. The transitions between bands are smeared by 0.1 eV, and their lifetimes, which would smooth peaks and dips, are left out.", "A reflectance is a flat surface's at normal incidence, and the colour is that of its mirror reflection in daylight. They and ε are means over polarisations. The film is free-standing and has that mean ε, and the sunlight is AM1.5G. The sphere is far smaller than the wavelength, and a value for a range is a mean over photon energy.", "r²SCAN puts the filled d bands of Cu too high, so any transitions from them begin too low, in a true metal by some tenths of an eV.", "The lowest plasmon is taken as the first energy at which ε₁ rises through zero with an ε₂ under 2, or under 5 if that zero is sharp. The strongest peak of energy loss can lie far higher. Over 8 eV ε₁ often grazes zero, so the plasmon can be many eV wide, and another zero could have counted. Its energy hasn't been tested against measurement."], "values": {"unscreened_plasma_energy_of_free_electrons_eV": 2.99, "least_unscreened_plasma_energy_over_polarisations_eV": 2.64, "polarisation_of_plasmon_and_onset": "along c", "lowest_plasmon_eV": 22.54, "interband_onset_eV": null, "reflectance_percent": {"450 nm": 69, "550 nm": 67, "633 nm": 64, "650 nm": 63}, "permittivity_at_633_nm": {"ε1": 21, "ε2": 51}, "interband_ε2": {"0.5 eV": 15, "0.75 eV": 18, "1 eV": 21, "1.25 eV": 31, "1.5 eV": 41, "2 eV": 52, "3 eV": 23, "5 eV": 6.7}, "colour_CIELAB": {"L*": 85, "a*": -2, "b*": -2, "C*": 2}, "sunlight_absorbed_by_an_opaque_piece_percent": 38, "daylight_through_a_10_nm_film_percent": 7, "width_of_hyperbolic_range_eV": 0.0, "absorption_of_a_small_sphere_in_water_um2_per_um3": {"400 to 700 nm": 7.0, "700 to 1350 nm": 1.8}, "mean_interband_ε2_from_800_to_2500_nm": 25}, "structure": {"cell": {"a": 3.523, "b": 3.874, "c": 4.044}, "sites": [["Ti", "1a", 0, 0, 0], ["Rh", "1f", 0.5, 0.5, 0], ["Pt", "1d", 0.5, 0, 0.5], ["Cu", "1g", 0, 0.5, 0.5]], "relaxed_in": "r²SCAN", "starting_structure": "a calculated one from the Alexandria database"}, "ground_state": {"method": "r²SCAN", "program": "dft", "energy_above_hull_meV_per_atom": 0, "magnetic_order": "none"}, "notes_on_the_results": {"notes": ["The free electrons' plasma energy is 2.99 eV (2.6 along a, 2.9 along b and 3.3 along c). The plasmon is given for light polarised along c, where the crystal conducts best. That polarisation's ε₁ first rises through zero at 0.48 eV, but with an ε₂ of 29 that is too damped to count as a plasmon. The lowest zero that is sharp, or has little loss, is the plasmon at 22.54 eV.", "Up to 8 eV, the mean ε₂ of the transitions between bands has a local peak of 53 at 2.1 eV. For light polarised along c, the ε₂ of the transitions between bands is already over 1 at 0.3 eV, the lowest energy that is looked at, so no onset is given. A clear window, in which it stays under 1 just above the plasmon, is looked for only where the plasmon lies under 5 eV.", "At 633 nm, depending on the polarisation, it reflects 67% along a, 62% along b and 61% along c, a contrast of 6 points.", "The absorption of a small sphere of it in water has no strong, clear peak between 0.5 and 5 eV, but rises to 76 μm² per μm³ by 5 eV. The sphere's plasmon needs ε₁ near −3.5 and a small ε₂.", "From 2.18 eV to 2.48 eV, ε₁ is negative for one polarisation and positive for another, and that is the widest of several such stretches. But to count as hyperbolic it has to be larger in size than ε₂ in both, and no such range is 0.05 eV wide. Within that stretch it comes nearest at 2.29 eV, where ε is −11 + 62i along a, 8.3 + 47i along b and 2.9 + 42i along c."]}, "run_times": {"this_property": ["r²SCAN single point with independent-particle optics (4 atoms, 1,080 k-points, 33 empty bands): 10 min on 4 vCPUs (AMD EPYC)."]}}